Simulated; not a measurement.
{"material": "amorphous NbTbO₄ on GaN", "family": "amorphous insulators on GaN and silicon carbide", "design": {"channel": "GaN", "host": "Nb", "guest": "Tb", "share": 0.5, "nitrogen": 0}, "what": "one cell of amorphous NbTbO₄", "formula": "Nb16Tb16O64", "method": "Quenched from the melt with the learned potential PET-MAD, which also gave the vibrations, and relaxed with its cell in r²SCAN (our DFT code). The gap with vibrations is from one snapshot, so its difference from the gap at rest is noisy. A gap is at Γ. It passes over one filled level for every 20 anions, and up to as many empty ones that are spread over fewer than ten atoms. The number of empty levels that are passed over is 1 in r²SCAN, 2 in HSE06, and in dielectric-dependent PBE0 2 at rest and 2 in the snapshot. So those four gaps may not all end on the same level. With 1 empty level passed over in each, and the same filled ones, the gaps would be 3.50, 4.55, 5.39 and 5.11 eV. Our DFT code is version 0.2.0, and VASP is version 6.6.1, in our patched build r10. PET-MAD gives forces in two ways, as the gradient of its energy and by a quicker direct prediction, which needn't agree with it. This cell was quenched with the gradient, and the glasses in the method's own check against measurements with the direct forces. The optical permittivity is from r²SCAN in VASP.", "check_against_measurements": {"summary": "Barriers for holes were compared with 18 photoemission values from three groups, mostly of simple oxides on GaN. A change of insulator within one group's values was 0.63 eV off, against 1.03 eV for predicting no change, but among the metal oxides alone it was hardly better than predicting no change. Barriers for electrons failed the same check (1.6 eV off, no better than no change), and oxynitrides, the interface's own dipole and the other properties are unchecked.", "properties": {"barrier for holes": {"bar": "missed, with an error in a change of 0.63 eV, where 0.5 was allowed and predicting no change gives 1.03", "least_change_taken_as_resolved": "0.65 eV"}}, "failed": {"barrier for electrons": "an error in a change of 1.63 eV, against a bar of 0.50 and 1.60 for predicting no change"}}, "known_limit": "Against 12 measured cases on GaN and SiC, ten of this method's conduction edges were within about 0.8 eV, as often high as low. MgO's was about 3 eV too low, and that of an oxide of Al and Ti 1.5 eV too high. So a change in the barrier for electrons between insulators was no better than predicting none. Where our DFT code holds a lanthanide's 4f shell in the core, it uses pslibrary's PAW files with an added f projector. That projector was set by agreement with VASP, so a repeat in VASP isn't wholly independent.", "caveats": ["The learned potential treated Tb as Y. DFT has Tb with its 4f shell in the core, so the edges leave out any 4f levels.", "By our own rule, a cell is partly crystallised if its cations' strongest Bragg peak is over half a perfect crystal's. Glassy ones have 0.15 to 0.4 of it, and some lie between.", "The hybrid's gaps of these glasses can miss those of real films by about 2 eV either way. Silica's is 9.9 eV against a measured 8.9 (Afanas'ev and Stesmans, 2000), and MgO's barriers on GaN are 2.3 eV for holes and 0.1 for electrons, against a measured 1.2 and 2.8 (Supardan and colleagues, 2019)."], "quench_ps": 15.0, "partly_crystallised": false, "density_g_cm3": 5.816, "optical_permittivity_zz": 3.877, "gap_ev": {"r2scan": 3.502, "hse06": 4.56, "dielectric_dependent_pbe0": 5.402, "dielectric_dependent_pbe0_with_vibrations": 5.37}, "cations": {"Nb": {"anions_around": 5.375, "median_bond_angstrom": 1.922}, "Tb": {"anions_around": 6.938, "median_bond_angstrom": 2.324}}, "largest_force_left_ev_angstrom": 0.064, "structure_from_learned_potential": {"lattice_angstrom": [[11.336, 0.0, 0.0], [0.0, 11.336, 0.0], [0.0, 0.0, 11.336]], "sites_fractional": [["Nb", 0.0533, 0.1931, 0.2661], ["O", 0.8117, 0.2574, 0.7759], ["O", 0.3501, 0.2577, 0.3453], ["O", 0.8399, 0.391, 0.9758], ["Nb", 0.4902, 0.4398, 0.9079], ["Tb", 0.2325, 0.5461, 0.8459], ["Tb", 0.9672, 0.3882, 0.799], ["Tb", 0.7768, 0.9322, 0.6298], ["O", 0.7672, 0.7246, 0.9186], ["O", 0.6066, 0.6103, 0.6453], ["O", 0.1004, 0.2239, 0.778], ["Tb", 0.3332, 0.0225, 0.2074], ["O", 0.4025, 0.491, 0.0331], ["O", 0.2141, 0.0009, 0.6129], ["O", 0.1043, 0.4241, 0.9339], ["Tb", 0.4646, 0.9644, 0.7776], ["Tb", 0.276, 0.1467, 0.4835], ["O", 0.3685, 0.499, 0.2848], ["Nb", 0.4917, 0.8762, 0.3885], ["O", 0.3496, 0.1216, 0.8092], ["O", 0.8574, 0.5543, 0.7809], ["O", 0.1169, 0.481, 0.7019], ["O", 0.2414, 0.2141, 0.0311], ["O", 0.2706, 0.6759, 0.699], ["O", 0.8903, 0.9553, 0.8087], ["Nb", 0.6175, 0.2178, 0.6453], ["O", 0.3393, 0.364, 0.8454], ["O", 0.1114, 0.0177, 0.912], ["Tb", 0.6215, 0.079, 0.1356], ["Nb", 0.7178, 0.6434, 0.7643], ["Nb", 0.9055, 0.2255, 0.5141], ["O", 0.6251, 0.7421, 0.3295], ["O", 0.0992, 0.5905, 0.1945], ["O", 0.1292, 0.3286, 0.2176], ["Nb", 0.4389, 0.6592, 0.6515], ["Nb", 0.2448, 0.2268, 0.8714], ["O", 0.9438, 0.6182, 0.0284], ["Nb", 0.1291, 0.3975, 0.5577], ["O", 0.0886, 0.2332, 0.4787], ["O", 0.5702, 0.3147, 0.9891], ["Nb", 0.6306, 0.832, 0.9693], ["O", 0.7447, 0.9215, 0.0442], ["O", 0.9153, 0.0796, 0.5879], ["O", 0.6265, 0.062, 0.6988], ["O", 0.2807, 0.8927, 0.073], ["Tb", 0.2194, 0.6503, 0.342], ["Tb", 0.0153, 0.4457, 0.1006], ["O", 0.4443, 0.1565, 0.1464], ["O", 0.8585, 0.8594, 0.4696], ["O", 0.8593, 0.7442, 0.2311], ["O", 0.0067, 0.8476, 0.0263], ["O", 0.3982, 0.5755, 0.5241], ["Tb", 0.0527, 0.036, 0.7257], ["O", 0.1365, 0.5051, 0.4438], ["Tb", 0.9547, 0.743, 0.8518], ["Nb", 0.7256, 0.2883, 0.9123], ["O", 0.3902, 0.75, 0.3342], ["O", 0.8497, 0.4593, 0.2138], ["O", 0.1509, 0.7077, 0.9215], ["O", 0.622, 0.4847, 0.1669], ["O", 0.5919, 0.3224, 0.7707], ["O", 0.9512, 0.3626, 0.596], ["O", 0.8122, 0.7562, 0.6926], ["O", 0.7518, 0.1483, 0.9882], ["O", 0.2788, 0.3339, 0.5708], ["Tb", 0.7565, 0.5754, 0.0532], ["O", 0.4172, 0.825, 0.6067], ["Nb", 0.2215, 0.8292, 0.63], ["Nb", 0.7636, 0.8456, 0.3416], ["Nb", 0.7081, 0.389, 0.271], ["O", 0.6202, 0.4265, 0.4038], ["Nb", 0.1936, 0.8721, 0.9421], ["O", 0.6811, 0.2402, 0.2248], ["O", 0.6409, 0.526, 0.8938], ["O", 0.7555, 0.9861, 0.2687], ["Tb", 0.5021, 0.6274, 0.2269], ["O", 0.5858, 0.7109, 0.0703], ["O", 0.5277, 0.9626, 0.9618], ["Tb", 0.9096, 0.0175, 0.9926], ["O", 0.3762, 0.9924, 0.4104], ["O", 0.9022, 0.229, 0.3485], ["O", 0.4314, 0.5639, 0.7966], ["O", 0.302, 0.8753, 0.8192], ["O", 0.987, 0.1395, 0.1314], ["O", 0.5143, 0.9388, 0.2375], ["Nb", 0.0093, 0.7327, 0.1578], ["O", 0.1799, 0.7712, 0.4909], ["O", 0.4853, 0.2227, 0.5577], ["Tb", 0.342, 0.3256, 0.1685], ["O", 0.1708, 0.0872, 0.3067], ["O", 0.0822, 0.8353, 0.7239], ["O", 0.6306, 0.9128, 0.4781], ["O", 0.5892, 0.798, 0.8007], ["O", 0.7382, 0.2426, 0.5319], ["Tb", 0.4301, 0.3974, 0.4466], ["O", 0.1159, 0.8041, 0.2525]]}, "structure_after_r2scan": {"lattice_angstrom": [[11.371, 0.223, 0.072], [0.223, 10.925, -0.051], [0.072, -0.051, 11.62]], "sites_fractional": [["Nb", 0.0309, 0.1963, 0.3027], ["O", 0.8258, 0.2602, 0.747], ["O", 0.3355, 0.2524, 0.34], ["O", 0.8557, 0.3776, 0.9562], ["Nb", 0.4871, 0.4359, 0.9282], ["Tb", 0.2267, 0.5447, 0.8605], ["Tb", 0.9668, 0.4086, 0.7909], ["Tb", 0.7735, 0.9182, 0.5746], ["O", 0.7525, 0.7272, 0.9365], ["O", 0.5984, 0.6037, 0.655], ["O", 0.0982, 0.2289, 0.766], ["Tb", 0.3288, 0.075, 0.2213], ["O", 0.4331, 0.4962, 0.0663], ["O", 0.2105, 0.0121, 0.6385], ["O", 0.1135, 0.3917, 0.9131], ["Tb", 0.4505, 0.9657, 0.7818], ["Tb", 0.2603, 0.1412, 0.4933], ["O", 0.3697, 0.5079, 0.2994], ["Nb", 0.5122, 0.8982, 0.3548], ["O", 0.3396, 0.1332, 0.8285], ["O", 0.8444, 0.5727, 0.7787], ["O", 0.1167, 0.4948, 0.6988], ["O", 0.1967, 0.2328, 0.0548], ["O", 0.2625, 0.6732, 0.7162], ["O", 0.895, 0.9628, 0.858], ["Nb", 0.5968, 0.1996, 0.638], ["O", 0.3376, 0.3633, 0.8942], ["O", 0.1202, 0.053, 0.9208], ["Tb", 0.5886, 0.1189, 0.0824], ["Nb", 0.6951, 0.6519, 0.7754], ["Nb", 0.8827, 0.2435, 0.542], ["O", 0.6639, 0.7645, 0.283], ["O", 0.1488, 0.5167, 0.1233], ["O", 0.112, 0.3262, 0.2605], ["Nb", 0.4284, 0.6509, 0.666], ["Nb", 0.2148, 0.2244, 0.8909], ["O", 0.9798, 0.5984, 0.9723], ["Nb", 0.1168, 0.4155, 0.5535], ["O", 0.065, 0.238, 0.4902], ["O", 0.5789, 0.2933, 0.9718], ["Nb", 0.6106, 0.8323, 0.9874], ["O", 0.7157, 0.9307, 0.0657], ["O", 0.9028, 0.0779, 0.5875], ["O", 0.6201, 0.0411, 0.6894], ["O", 0.2763, 0.9391, 0.0883], ["Tb", 0.2509, 0.6659, 0.3697], ["Tb", 0.027, 0.3608, 0.082], ["O", 0.4229, 0.209, 0.1284], ["O", 0.8601, 0.804, 0.4388], ["O", 0.9054, 0.6895, 0.177], ["O", 0.0274, 0.8478, 0.0212], ["O", 0.3907, 0.5695, 0.5355], ["Tb", 0.0234, 0.0469, 0.7479], ["O", 0.1288, 0.5286, 0.4447], ["Tb", 0.9308, 0.7662, 0.8489], ["Nb", 0.7318, 0.292, 0.8834], ["O", 0.4314, 0.7497, 0.3414], ["O", 0.8755, 0.4298, 0.1962], ["O", 0.1979, 0.7074, 0.9801], ["O", 0.662, 0.4746, 0.1482], ["O", 0.5902, 0.3077, 0.7607], ["O", 0.9381, 0.3938, 0.5949], ["O", 0.7775, 0.7826, 0.7073], ["O", 0.761, 0.1522, 0.9623], ["O", 0.2648, 0.3399, 0.5554], ["Tb", 0.7978, 0.561, 0.0429], ["O", 0.4085, 0.8222, 0.636], ["Nb", 0.2155, 0.838, 0.6523], ["Nb", 0.8247, 0.8027, 0.2853], ["Nb", 0.7335, 0.3688, 0.2602], ["O", 0.6144, 0.4363, 0.3639], ["Nb", 0.1922, 0.8957, 0.9681], ["O", 0.6968, 0.2209, 0.2082], ["O", 0.6493, 0.5031, 0.892], ["O", 0.8672, 0.9517, 0.2381], ["Tb", 0.5291, 0.6018, 0.2327], ["O", 0.5425, 0.7245, 0.0807], ["O", 0.5179, 0.9778, 0.9548], ["Tb", 0.8938, 0.012, 0.0483], ["O", 0.3798, 0.9954, 0.4022], ["O", 0.8725, 0.2572, 0.3773], ["O", 0.4265, 0.5538, 0.8113], ["O", 0.2856, 0.8798, 0.8347], ["O", 0.9724, 0.1698, 0.1542], ["O", 0.5147, 0.983, 0.2164], ["Nb", 0.0765, 0.6742, 0.1039], ["O", 0.1915, 0.7925, 0.5067], ["O", 0.4604, 0.2082, 0.5582], ["Tb", 0.3064, 0.3676, 0.1746], ["O", 0.1508, 0.0811, 0.3295], ["O", 0.0663, 0.839, 0.729], ["O", 0.625, 0.9357, 0.4619], ["O", 0.5632, 0.7778, 0.8265], ["O", 0.7128, 0.2474, 0.5327], ["Tb", 0.4307, 0.3858, 0.4407], ["O", 0.1415, 0.7423, 0.232]]}, "run_times": ["r²SCAN and HSE06 on the channel's crystal in our DFT code (4 atoms): 11 s on 16 vCPUs (Intel Xeon).", "melt and quench of the insulator on the channel with PET-MAD, 10 runs (279 atoms): 774 to 1,708 s each on 16 vCPUs (AMD EPYC).", "r²SCAN relaxation of the stack in our DFT code, 10 runs (369 atoms): 522 to 1,020 s each on 16 vCPUs (Intel Xeon).", "melt, quench and vibrations of the glass with PET-MAD, on its energy's gradient, 6 runs (96 atoms): 2,737 to 3,184 s each on 4 vCPUs (AMD EPYC).", "r²SCAN relaxation of the glass in our DFT code, 6 runs (96 atoms): 169 to 529 s each on 16 vCPUs (AMD EPYC, Intel Xeon).", "levels of the glass in our DFT code, once with HSE06 and twice with dielectric-dependent PBE0, 6 runs (96 atoms): 212 to 301 s each on 16 vCPUs (AMD EPYC)."]}